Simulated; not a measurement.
{"title": "On SnF₄(001), one Sn atom takes 4 C₂H₅ in exchange for the surface's halide", "sort": "ligand exchange", "process": "A model of a step in thermal atomic layer etching. Materials and reagents are varied systematically, so this pair needn't be a known or workable etch.", "surface": "SnF₄(001). The reacting atom is one of the top Sn atoms, chosen for its low coordination. It starts with 6 F as neighbours, of which 2 F are terminal.", "notation": "Each energy is that of its equation's right side less the left, so it's negative where energy is released. What isn't in square brackets is a gas.", "series": [{"series": "On fluorides and fluorinated surfaces, a metal atom takes 4 C₂H₅ in exchange for the surface's halide", "what_changes": "the surface", "here": "SnF₄(001)"}, {"series": "On SnF₄(001), one Sn atom takes 4 of an anionic ligand in exchange for the surface's halide", "what_changes": "the ligand", "here": "C₂H₅"}, {"series": "On SnF₄(001), one Sn atom takes one C₂H₅ after another", "what_changes": "their number", "here": 4}, {"series": "On fluorides and fluorinated surfaces, a metal atom takes as many C₂H₅ as its valence", "what_changes": "the surface", "here": "SnF₄(001)"}], "method": {"slab": "The slab was cut from the crystal, at r²SCAN+rVV10's lattice, as a stoichiometric and nonpolar one whose ending the learned potential PET-MAD chose. Both its sides were relaxed in r²SCAN+rVV10 before its lowest atoms were held. For this record DFT relaxed all but the 40 held atoms of the slab's 150 (Sn₃₀F₁₂₀), in a periodic cell of 12.84 by 12.84 Å at 90° (1.65 nm²) that is 30 Å high.", "dft": "Plane-wave PAW DFT in our DFT code, with a cutoff of 570 eV (around which the plane waves fade out), the Γ point alone, Gaussian smearing of 0.02 eV and a dipole correction. Each gas is one molecule in a box, at the same cutoff. Structures were converged on r²SCAN+rVV10's own forces, to 0.03 eV/Å unless a doubt says otherwise, by our optimiser, in which a learned potential only chooses the next point. Each energy is then a single point with a search for lower electronic states, magnetic ones included. The values in HSE06-D3(BJ), rev-vdW-DF2, RPBE and ωB97M-V are such single points on r²SCAN+rVV10's structures, and not those methods' own minima or saddles. RPBE has no dispersion term, so can put a state that dispersion binds, as it does a large adsorbed molecule, far too high.", "search": "Each changed surface was searched with the potential PET-MAD-S 1.6, learned from r²SCAN without spin, with D3(BJ) added, in 432 to 480 relaxations from random starts, short hot dynamics, ligands placed anew and hops of anions. Only forms in which every ligand is whole and bonded to the reacting atom, and no other metal atom has moved by over 1.6 Å, were counted. Those counts include a deeper search, from new starts and with more moves of anions, for the surface with 3 C₂H₅ on its Sn atom and 3 F fewer, the surface with 4 C₂H₅ on its Sn atom and 4 F fewer and the surface without its Sn atom and 4 F. The vacancy was also searched without the limit on moves, which gained 0.1 eV at most. More starts were then made from these states' forms and their relatives' (with other ligands, or more or fewer, on this slab or a like one), and most were first relaxed and ranked with a second learned potential. Such a start led DFT to the given form of [the surface with 3 C₂H₅ on its Sn atom and 3 F fewer]. This record's counts and times leave out that ranking, and the starts that weren't kept. Molecules' shapes and spins were searched with the learned potential OrbMol-v2. DFT relaxed the lowest one or few of each, and its own lowest is given. A lower form may exist.", "crystal": "The bulk crystal is SnF₄ in the space group I4/mmm, relaxed in r²SCAN+rVV10, with a 6×6×7 mesh of k-points."}, "known_errors": ["This sort missed our check against the temperatures at which chlorosilanes and TiCl₄ begin to etch fluoride powders, which tests only an order. Over 17 cases, the energy of an atom's whole removal from one flat face in r²SCAN+rVV10 put 28 of 38 like pairs (74%) in the measured order, where the mark was 75% and chance gives 50%. Those cases rest on seven slabs, and no other ligand or sort of surface was tested.", "A search with twice the effort and another seed led DFT to a form of one of the changed surfaces over 0.1 eV lower in 11 of 46 repeated cases (by up to 1.33 eV). Those repeats were made without any deeper search. On halides, slabs with 1.5 to 2.1 times the atoms changed 12 cases' energies by 0.076 eV on average (2.1% of their mean size), and by at most 0.22. VASP, on the same structures and where it found the same total moments, changed 26 cases' energies by 0.035 eV on average (1.3% of their mean size), and by at most 0.18. A finer k-mesh changed 24 cases' energies by 0.007 eV on average (0.2% of their mean size), and by at most 0.08.", "With two or more ligands on the atom, one search alone can miss a far lower form. ", "Molecules and crystals passed our check of the changes between like cases, against measured or tabulated enthalpies, which include the vibrations that these energies lack. r²SCAN+rVV10's mean errors, with their shares of the enthalpies' mean size, were 0.17 eV (5%) for 19 sublimations of halides, 0.10 eV (9%) for 13 gaseous dimers and adducts, 0.31 eV (33%) for 9 gas reactions that each exchange two to four F for Cl (half of it from InF₃ alone) and 0.33 eV (35%) for 4 reactions that form gaseous acetylacetonates. In the first two groups its values mostly lie above the enthalpies. On r²SCAN+rVV10's structures the four shares were 4, 8, 50 and 52% in HSE06-D3(BJ); 11, 10, 39 and 46% in rev-vdW-DF2; 43, 42, 41 and 53% in RPBE; 4, 5, 35 and 24% in ωB97M-V.", "Energies are electronic ones, extrapolated to no smearing, with no zero-point, thermal or entropy terms and no spin–orbit coupling. They hold for this slab and coverage, and the slab's size wasn't varied for this case.", "These are differences between minima. No barrier was calculated, nor any decomposition of the ligands, and each gas is the one written molecule, though some would condense or form larger ones."], "doubts": ["Some of these results are doubtful; see the notes after them."], "values": [{"quantity": "energy to take up the last ligand from its acid", "definition": "[the surface with 3 C₂H₅ on its Sn atom and 3 F fewer] + C₂H₆ → [the surface with 4 C₂H₅ on its Sn atom and 4 F fewer] + HF", "eV": {"r²SCAN+rVV10": 3.05, "HSE06-D3(BJ)": 3.47, "rev-vdW-DF2": 2.43}}, {"quantity": "energy for the atom to leave with its ligands", "definition": "[the surface with 4 C₂H₅ on its Sn atom and 4 F fewer] → [the surface without its Sn atom and 4 F] + Sn(C₂H₅)₄", "eV": {"r²SCAN+rVV10": 1.04, "HSE06-D3(BJ)": 0.36, "rev-vdW-DF2": 1.14, "RPBE": -0.44}, "agreement": "The 3 methods with dispersion agree on the sign, and span 0.78 eV, or 75% of r²SCAN+rVV10's value. RPBE, without dispersion, has the opposite sign to r²SCAN+rVV10."}, {"quantity": "energy for the atom to leave as its plain halide", "definition": "[the starting surface] → [the surface without its Sn atom and 4 F] + SnF₄", "eV": {"r²SCAN+rVV10": 4.56, "HSE06-D3(BJ)": 4.04, "rev-vdW-DF2": 3.28, "RPBE": 1.47, "ωB97M-V": 4.3}, "agreement": "The 4 methods with dispersion agree on the sign, and span 1.28 eV, or 28% of r²SCAN+rVV10's value. RPBE, without dispersion, has the same sign as r²SCAN+rVV10."}, {"quantity": "energy of the whole removal from this site", "definition": "[the starting surface] + 4 C₂H₆ → [the surface without its Sn atom and 4 F] + Sn(C₂H₅)₄ + 4 HF", "eV": {"r²SCAN+rVV10": 8.05, "HSE06-D3(BJ)": 6.93, "rev-vdW-DF2": 6.41, "RPBE": 5.03, "ωB97M-V": 7.39}, "agreement": "The 4 methods with dispersion agree on the sign, and span 1.64 eV, or 20% of r²SCAN+rVV10's value. RPBE, without dispersion, has the same sign as r²SCAN+rVV10."}, {"quantity": "energy of the whole removal from the bulk crystal", "definition": "[one Sn atom's share of the bulk crystal] + 4 C₂H₆ → Sn(C₂H₅)₄ + 4 HF", "eV": {"r²SCAN+rVV10": 5.62, "HSE06-D3(BJ)": 4.63, "rev-vdW-DF2": 4.6, "RPBE": 3.85, "ωB97M-V": 5.06}, "agreement": "The 4 methods with dispersion agree on the sign, and span 1.02 eV, or 18% of r²SCAN+rVV10's value. RPBE, without dispersion, has the same sign as r²SCAN+rVV10."}, {"quantity": "energy to take up the last ligand from another reagent", "definition": "[the surface with 3 C₂H₅ on its Sn atom and 3 F fewer] + Zn(C₂H₅)₂ → [the surface with 4 C₂H₅ on its Sn atom and 4 F fewer] + ZnF(C₂H₅)", "eV": {"r²SCAN+rVV10": 1.74, "HSE06-D3(BJ)": 2.26, "rev-vdW-DF2": 1.16}}, {"quantity": "energy of the whole removal from this site by that reagent", "definition": "[the starting surface] + 4 Zn(C₂H₅)₂ → [the surface without its Sn atom and 4 F] + Sn(C₂H₅)₄ + 4 ZnF(C₂H₅)", "eV": {"r²SCAN+rVV10": 2.78, "HSE06-D3(BJ)": 2.06, "rev-vdW-DF2": 1.35, "RPBE": -0.1, "ωB97M-V": 2.35}, "agreement": "The 4 methods with dispersion agree on the sign, and span 1.43 eV, or 51% of r²SCAN+rVV10's value. RPBE, without dispersion, has the opposite sign to r²SCAN+rVV10."}], "notes": ["In the search for the surface with 3 C₂H₅ on its Sn atom and 3 F fewer, the learned potential met a form 1.68 eV below the given one, in which a ligand broke up or bonded to another atom than a metal's, and which DFT didn't calculate. That form was passed over, so the state may be metastable.", "With 3 C₂H₅, 1 C₂H₅ lies under the surface, and no way there was calculated. So that state's energy isn't that of binding on top.", "With 3 C₂H₅, a ligand is mainly bonded to a neighbouring Sn atom.", "In the search for the surface with 4 C₂H₅ on its Sn atom and 4 F fewer, the learned potential met a form 2.14 eV below its own lowest, in which a ligand broke up or bonded to another atom than a metal's, and which DFT didn't calculate. That form was passed over, so the state may be metastable.", "With 4 C₂H₅, the Sn atom has moved 3.8 Å from its site, and is already partly removed.", "HSE06-D3(BJ)'s values are less sure, since the program warned of the surface with 4 C₂H₅ on its Sn atom and 4 F fewer (gap may close)."], "states": {"about": "All of these are r²SCAN+rVV10's, unless a key names another method. An atom's number is its place in the cell, and a bonded neighbour is any atom within about 1.3 times the sum of the covalent radii. Atoms' moments are Hirshfeld's. A slab's gap and edges are those of the whole thin slab at its k-points, surface states and underside included, so they aren't the material's own. Where a molecule has no bound empty level, its LUMO is a state of its box. The dipole is the whole cell's, and is positive where its positive end is on top. Numbers differ from state to state. Positions are those of the reacting atom, its ligands and their bonded neighbours, or of the atoms around a vacancy, with the vacuum along +z.", "each": [{"state": "the starting surface", "formula": "Sn₃₀F₁₂₀", "bonded_neighbours_Å": {"Sn13": "F79 1.87, F80 1.89, F78 2.03, F83 2.03, F117 2.03, F92 2.03"}, "bonds_that_tie_it_to_the_surface_Å": {"Sn13": [2.03, 2.03, 2.03, 2.03]}, "bader_charges_e": {"Sn13": 2.87}, "gap_eV": {"r²SCAN+rVV10": 4.47, "HSE06-D3(BJ)": 5.94}, "band_edges_from_the_vacuum_eV": {"r²SCAN+rVV10": {"highest_filled": -11.32, "lowest_empty": -6.85}, "HSE06-D3(BJ)": {"highest_filled": -12.55, "lowest_empty": -6.61}}, "dipole_e_Å": 0.0, "positions_Å": "Sn13 6.42 0.00 15.54; F78 7.06 1.93 15.56; F79 6.42 0.00 17.41; F80 6.42 0.00 13.65; F83 8.35 -0.64 15.56; F92 5.78 -1.93 15.56; F117 4.49 0.64 15.56"}, {"state": "the surface with 3 C₂H₅ on its Sn atom and 3 F fewer", "formula": "Sn₃₀C₆H₁₅F₁₁₇", "other_starts_relaxed_by_dft_lie_higher_by_eV": [0.13, 0.13, 0.14, 0.16], "bonded_neighbours_Å": {"Sn13": "C148 2.09, C162 2.12, F81 2.13, F78 2.25, F90 2.29"}, "bonds_that_tie_it_to_the_surface_Å": {"Sn13": [2.13, 2.25, 2.29]}, "ligands'_bonds_to_metal_atoms_Å": ["C₂H₅: C148–Sn13 2.09", "C₂H₅: C155–Sn13 2.78, C155–Sn22 2.15", "C₂H₅: C162–Sn13 2.12"], "rise_from_its_starting_place_Å": 1.34, "bader_charges_e": {"Sn13": 1.91, "C148": -0.35, "C155": -0.41, "C162": -0.33, "sum over the ligands": -0.48}, "gap_eV": {"r²SCAN+rVV10": 2.45, "HSE06-D3(BJ)": 3.33}, "dipole_e_Å": 0.83}, {"state": "the surface with 4 C₂H₅ on its Sn atom and 4 F fewer", "formula": "Sn₃₀C₈H₂₀F₁₁₆", "other_starts_relaxed_by_dft_lie_higher_by_eV": [0.04, 0.08, 0.12, 0.12], "bonded_neighbours_Å": {"Sn13": "C168 2.15, C154 2.15, C161 2.17, C147 2.45"}, "bonds_that_tie_it_to_the_surface_Å": {"Sn13": "none"}, "ligands'_bonds_to_metal_atoms_Å": ["C₂H₅: C147–Sn13 2.45", "C₂H₅: C154–Sn13 2.15", "C₂H₅: C161–Sn13 2.17", "C₂H₅: C168–Sn13 2.15"], "rise_from_its_starting_place_Å": 3.6, "bader_charges_e": {"Sn13": 1.51, "C147": -0.18, "C154": -0.35, "C161": -0.35, "C168": -0.35, "sum over the ligands": -0.52}, "moments_muB": {"cell": 0.0, "C147": 0.48, "Sn13": 0.19}, "gap_eV": {"r²SCAN+rVV10": 0.11, "HSE06-D3(BJ)": 0.32}, "band_edges_from_the_vacuum_eV": {"r²SCAN+rVV10": {"highest_filled": -5.69, "lowest_empty": -5.58}, "HSE06-D3(BJ)": {"highest_filled": -5.66, "lowest_empty": -5.34}}, "dipole_e_Å": 1.59, "positions_Å": "Sn13 5.07 0.24 19.14; C147 7.08 -0.39 17.90; C148 8.18 0.47 18.38; H149 6.61 -0.16 16.94; H150 7.06 -1.44 18.19; H151 8.49 0.25 19.40; H152 7.97 1.53 18.27; H153 9.06 0.28 17.74; C154 4.95 2.32 18.59; C155 5.71 3.24 19.53; H156 5.31 2.37 17.57; H157 3.88 2.54 18.57; H158 5.34 3.18 20.56; H159 6.78 3.04 19.54; H160 5.58 4.28 19.21; C161 5.97 0.02 21.10; C162 6.67 -1.30 21.39; H163 5.14 0.18 21.80; H164 6.64 0.87 21.23; H165 5.99 -2.15 21.34; H166 7.11 -1.30 22.39; H167 7.49 -1.49 20.69; C168 3.72 -1.34 18.60; C169 3.65 -2.47 19.61; H170 4.05 -1.68 17.61; H171 2.75 -0.84 18.47; H172 4.59 -3.02 19.67; H173 2.88 -3.19 19.31; H174 3.39 -2.11 20.61"}, {"state": "C₂H₆", "formula": "C₂H₆", "bonded_neighbours_Å": {"H1": "C2 1.09"}, "bader_charges_e": {"H1": -0.02, "C2": 0.06}}, {"state": "HF", "formula": "HF", "bonded_neighbours_Å": {"H1": "F2 0.92"}, "bader_charges_e": {"H1": 0.72, "F2": -0.72}}, {"state": "the surface without its Sn atom and 4 F", "formula": "Sn₂₉F₁₁₆", "other_starts_relaxed_by_dft_lie_higher_by_eV": [0.0, 0.07, 0.16], "bonded_neighbours_Å": {"F82": "Sn4 1.90", "F78": "Sn21 1.90", "F77": "Sn10 1.86", "F79": "Sn20 1.90", "Sn21": "F113 1.88, F78 1.90, F114 1.92, F123 2.08, F112 2.10, F143 2.13", "Sn15": "F92 1.86, F93 1.88, F102 2.00, F124 2.01, F91 2.04", "Sn10": "F77 1.86, F70 1.88, F67 2.00, F68 2.01, F69 2.04", "Sn20": "F105 1.89, F79 1.90, F111 2.02, F75 2.03, F99 2.04, F110 2.04"}, "gap_eV": {"r²SCAN+rVV10": 3.42, "HSE06-D3(BJ)": 4.88}, "dipole_e_Å": 0.05, "positions_Å": "Sn10 7.72 16.62 15.20; Sn15 5.11 9.08 15.18; Sn20 5.14 15.41 11.73; Sn21 2.71 14.12 15.61; F77 7.22 15.30 16.40; F78 4.50 13.52 15.63; F79 5.30 15.49 13.62; F82 8.34 12.18 15.63"}, {"state": "Sn(C₂H₅)₄", "formula": "SnC₈H₂₀", "bonded_neighbours_Å": {"Sn1": "C23 2.17, C2 2.17, C9 2.17, C16 2.17"}, "bader_charges_e": {"Sn1": 1.54, "C2": -0.34, "C9": -0.34, "C16": -0.34, "C23": -0.34}, "homo_lumo_gap_eV": {"r²SCAN+rVV10": 5.81, "HSE06-D3(BJ)": 6.08}, "positions_Å": "Sn1 9.64 9.18 10.37; C2 9.96 8.66 8.29; C3 10.63 9.80 7.51; H4 10.57 7.75 8.25; H5 8.99 8.41 7.85; H6 11.61 10.05 7.94; H7 10.03 10.71 7.54; H8 10.79 9.54 6.46; C9 8.88 7.47 11.46; C10 7.43 7.15 11.13; H11 9.53 6.61 11.23; H12 9.00 7.67 12.53; H13 7.30 6.94 10.06; H14 7.07 6.27 11.68; H15 6.77 7.98 11.38; C16 8.19 10.79 10.44; C17 7.11 10.67 9.36; H18 8.73 11.74 10.33; H19 7.74 10.80 11.43; H20 7.55 10.66 8.36; H21 6.40 11.49 9.40; H22 6.55 9.74 9.46; C23 11.56 9.79 11.18; C24 12.63 8.71 10.99; H25 11.85 10.72 10.70; H26 11.43 10.02 12.24; H27 12.78 8.48 9.93; H28 13.60 9.02 11.39; H29 12.36 7.78 11.49"}, {"state": "SnF₄", "formula": "SnF₄", "bonded_neighbours_Å": {"Sn1": "F5 1.88, F4 1.88, F2 1.88, F3 1.88"}, "bader_charges_e": {"Sn1": 2.72, "F5": -0.68}}, {"state": "Zn(C₂H₅)₂", "formula": "ZnC₄H₁₀", "bonded_neighbours_Å": {"Zn1": "C2 1.93, C9 1.93"}, "bader_charges_e": {"Zn1": 0.78, "C9": -0.31}}, {"state": "ZnF(C₂H₅)", "formula": "ZnC₂H₅F", "bonded_neighbours_Å": {"Zn1": "F2 1.74, C3 1.90"}, "bader_charges_e": {"Zn1": 0.99, "F2": -0.72, "C3": -0.27}}]}, "notes_on_the_results": {"doubts": ["In the surface with 4 C₂H₅ on its Sn atom and 4 F fewer one C₂H₅ is more a radical than an anion, with a Bader charge of +0.2 and a moment of 0.7 μB.", "In the surface with 4 C₂H₅ on its Sn atom and 4 F fewer no anion ties that atom to the surface, and SnC₈H₂₀ is held as a cation, with a Bader charge of +1.0. So that state is an ion pair, and not an adsorbed neutral molecule.", "In the surface with 4 C₂H₅ on its Sn atom and 4 F fewer the gap has closed, or nearly, so electrons have probably moved in a way that this functional and cell describe poorly."]}, "run_times": ["r²SCAN+rVV10 relaxation in our DFT code, with the learned potential PET-MAD choosing the steps, 25 runs (145 to 174 atoms): 55 to 3,417 s each on 16 vCPUs (AMD EPYC, AMD EPYC 9755, Intel Xeon).", "r²SCAN+rVV10 single point in our DFT code, with a search for lower electronic states, 25 runs (145 to 174 atoms): 74 to 1,328 s each on 16 vCPUs (AMD EPYC, AMD EPYC 9755, Intel Xeon).", "search for low forms with the learned potential PET-MAD and D3(BJ), 11 runs (145 to 174 atoms): 1,946 to 8,498 s each on 16 vCPUs (AMD EPYC, Intel Xeon).", "search for low forms with the learned potential PET-MAD and D3(BJ) (150 atoms): 3,029 s on 32 vCPUs (AMD EPYC).", "rev-vdW-DF2 single point in our DFT code, with a search for lower electronic states, 5 runs (145 to 174 atoms): 54 to 261 s each on 16 vCPUs (AMD EPYC, AMD EPYC 9755, Intel Xeon).", "RPBE single point in our DFT code, with a search for lower electronic states, 5 runs (145 to 174 atoms): 41 to 204 s each on 16 vCPUs (AMD EPYC, AMD EPYC 9755, Intel Xeon).", "HSE06-D3(BJ) single point in our DFT code, with a search for lower electronic states, 2 runs (145 to 150 atoms): 19 to 20 s each on one H200.", "ωB97M-V single point in our DFT code, with a search for lower electronic states, 2 runs (145 to 150 atoms): 34 to 40 s each on one H200.", "HSE06-D3(BJ) single point in our DFT code, with a search for lower electronic states, 2 runs (168 to 174 atoms): 25 to 28 s each on one H100.", "ωB97M-V single point in our DFT code, with a search for lower electronic states (168 atoms): 63 s on one H100.", "search for a molecule's low forms with the learned potential OrbMol-v2, 6 runs (2 to 29 atoms): 11 to 92 s each on 8 vCPUs (AMD EPYC, Intel Xeon).", "r²SCAN+rVV10 relaxation of a molecule in our DFT code, with the learned potential OrbMol-v2 choosing the steps, 6 runs (2 to 29 atoms): 12 to 85 s each on 16 vCPUs (AMD EPYC, Intel Xeon).", "r²SCAN+rVV10 single point of a molecule in our DFT code, with a search for lower electronic states, 5 runs (2 to 15 atoms): 32 to 51 s each on 8 vCPUs (AMD EPYC).", "rev-vdW-DF2 single point of a molecule in our DFT code, with a search for lower electronic states, 5 runs (2 to 15 atoms): 18 to 36 s each on 8 vCPUs (AMD EPYC).", "RPBE single point of a molecule in our DFT code, with a search for lower electronic states, 5 runs (2 to 15 atoms): 9 to 18 s each on 8 vCPUs (AMD EPYC).", "HSE06-D3(BJ) single point of a molecule in our DFT code, with a search for lower electronic states, 2 runs (2 to 8 atoms): 19 to 24 s each on 8 vCPUs (AMD EPYC).", "ωB97M-V single point of a molecule in our DFT code, with a search for lower electronic states, 2 runs (2 to 8 atoms): 65 to 66 s each on 8 vCPUs (AMD EPYC).", "r²SCAN+rVV10 single point of a molecule in our DFT code, with a search for lower electronic states (29 atoms): 94 s on 16 vCPUs (AMD EPYC 9755).", "rev-vdW-DF2 single point of a molecule in our DFT code, with a search for lower electronic states (29 atoms): 134 s on 16 vCPUs (Intel Xeon Platinum 8259CL).", "RPBE single point of a molecule in our DFT code, with a search for lower electronic states (29 atoms): 23 s on 16 vCPUs (Intel Xeon 6975P-C).", "HSE06-D3(BJ) single point of a molecule in our DFT code, with a search for lower electronic states (29 atoms): 12 s on one H100.", "ωB97M-V single point of a molecule in our DFT code, with a search for lower electronic states (29 atoms): 22 s on one H100.", "HSE06-D3(BJ) single point of a molecule in our DFT code, with a search for lower electronic states, 3 runs (5 to 15 atoms): 10 to 13 s each on one H200.", "ωB97M-V single point of a molecule in our DFT code, with a search for lower electronic states, 3 runs (5 to 15 atoms): 13 to 20 s each on one H200.", "HSE06-D3(BJ) single point in our DFT code, with a search for lower electronic states (145 atoms): 587 s on 16 vCPUs (Intel Xeon 6975P-C).", "ωB97M-V single point in our DFT code, with a search for lower electronic states (145 atoms): 1,337 s on 16 vCPUs (AMD EPYC).", "r²SCAN+rVV10 single point of the bulk crystal in our DFT code, with a search for lower electronic states (5 atoms): 7 s on 16 vCPUs (AMD EPYC).", "rev-vdW-DF2 single point of the bulk crystal in our DFT code, with a search for lower electronic states (5 atoms): 5 s on 16 vCPUs (AMD EPYC).", "RPBE single point of the bulk crystal in our DFT code, with a search for lower electronic states (5 atoms): 6 s on 16 vCPUs (AMD EPYC).", "HSE06-D3(BJ) single point of the bulk crystal in our DFT code, with a search for lower electronic states (5 atoms): 16 s on one H200.", "ωB97M-V single point of the bulk crystal in our DFT code, with a search for lower electronic states (5 atoms): 18 s on one H100."]}